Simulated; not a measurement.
{"formula": "MgZnGeO4", "space_group": "Imma", "property": "spin–orbit splittings at the band edges", "method": {"name": "r²SCAN with spin–orbit coupling", "program": "dft", "known_error": "In our tests on 11 semiconductors with no atom heavier than tellurium, r²SCAN's split-off energies were typically 5% under the measured ones (in Carrier and Wei, arXiv:cond-mat/0403409), while its gaps are usually too narrow, and its spin splittings have had only one test against measurement (Sakano et al., arXiv:1205.3005)."}, "notes": ["The bands, and so the gap, were made self-consistent with spin–orbit coupling, with no atom moved.", "The crystal has an inversion, which with time reversal keeps every level twofold, so no band's spins are split.", "The remaining notes are on the crystal's structure and ground state.", "The gap in r²SCAN is typically 20 to 30% too narrow, by our tests."], "caution": "The crystal's structure or ground state is in some doubt; see the notes after the results.", "values": {"r²SCAN_gap_without_the_coupling_eV": 2.78, "r²SCAN_gap_with_the_coupling_eV": 2.78, "valence_top_at": "Γ", "conduction_bottom_at": "Γ", "valence_spin_splitting_meV": 0, "valence_spin_splitting_coefficient_α_eV_Å": 0, "conduction_spin_splitting_meV": 0, "conduction_spin_splitting_coefficient_α_eV_Å": 0}, "structure": {"cell": {"a": 5.835, "b": 5.892, "c": 8.286}, "sites": [["Mg", "4a", 0, 0, 0], ["Zn", "4c", 0.25, 0.25, 0.25], ["Ge", "4e", 0, 0.25, 0.6244], ["O", "8h", 0, 0.0044, 0.7501], ["O", "8i", 0.2493, 0.25, 0.998]], "relaxed_in": "r²SCAN", "starting_structure": "a calculated one from the Alexandria database"}, "ground_state": {"method": "r²SCAN", "program": "dft", "energy_above_hull_meV_per_atom": 33, "magnetic_order": "none"}, "notes_on_the_results": {"notes": ["Without the coupling, neither edge is a threefold level that lies clear of the other bands, so no split-off energy is given.", "The remaining notes are on the crystal's structure and ground state.", "The crystal lies 33 meV per atom above another structure of this formula, one from OQMD in space group P4_122."]}, "run_times": {"this_property": ["r²SCAN+SOC single point with band energies (14 atoms, 4×4×4 k-mesh, with a search for the band edges over many further k-points): 9 s on 16 vCPUs (AMD EPYC)."]}}